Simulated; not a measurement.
{"material": "amorphous Si₅₃Al₄₇ oxynitride with 50% N", "nominal_atomic_percent": {"Al": 19.49, "N": 29.27, "O": 29.27, "Si": 21.97}, "how_its_cells_were_made": "The learned potential PET-MAD-S 1.6 cooled 6 melts of about 99 atoms (starting temperature 3600 to 4100 K) at 79 to 90 K/ps, with its pressure corrected to DFT's, to 45% of their starting temperature, and then to 300 K in a few ps. VASP, in r²SCAN+rVV10 without spin, then relaxed each glass's atoms and volume at 0 K. Springs kept the hot anions from pairing. So fast a quench leaves more disorder than a real glass has, and the composition may really crystallise or unmix.", "cell": "Number 2 of 6. One cell's values scatter about the glass's.", "atoms_in_the_cell": {"Al": 19, "N": 29, "O": 29, "Si": 22}, "structure": {"method": "A learned potential's quench, last relaxed in r²SCAN+rVV10 by our DFT code.", "cubic_cell_side_angstrom": 10.465, "positions_angstrom": {"Al": [[9.79, 3.97, 3.25], [1.27, 9.67, 0.43], [0.4, 6.32, 0.41], [2.89, 5.23, 9.14], [8.58, 4.24, 0.99], [4.35, 3.27, 6.94], [5.71, 0.33, 2.15], [7.35, 2.36, 6.6], [4.43, 8.59, 1.42], [8.01, 6.59, 9.74], [9.7, 8.88, 9.45], [7.04, 2.39, 3.36], [0.76, 0.3, 8.17], [6.95, 10.4, 5.12], [10.4, 3.14, 6.36], [4.85, 0.54, 7.16], [3.39, 5.59, 1.55], [6.72, 9.59, 9.76], [5.88, 1.65, 9.3]], "N": [[5.31, 4.83, 6.59], [10.12, 0.24, 9.59], [4.28, 1.9, 10.43], [7.15, 5.66, 0.82], [8.0, 8.33, 9.48], [9.14, 2.97, 10.21], [1.83, 6.42, 8.21], [0.54, 1.14, 6.44], [9.78, 4.21, 5.01], [4.59, 6.92, 1.98], [0.51, 3.96, 7.91], [9.32, 0.82, 1.52], [5.74, 2.1, 7.5], [10.26, 4.95, 1.66], [1.55, 0.14, 1.99], [5.64, 2.11, 2.27], [5.13, 10.25, 8.83], [9.9, 0.72, 3.9], [4.11, 3.53, 4.87], [9.63, 5.6, 9.35], [7.35, 0.82, 9.96], [5.94, 7.55, 7.24], [0.38, 8.11, 0.21], [2.03, 5.33, 0.38], [2.34, 0.64, 9.1], [8.18, 0.73, 6.17], [6.84, 3.05, 5.0], [7.13, 0.43, 3.38], [4.88, 4.56, 1.26]], "O": [[2.32, 8.36, 3.46], [3.15, 8.8, 8.05], [1.67, 3.05, 5.14], [2.43, 0.42, 4.49], [4.42, 7.7, 4.88], [3.18, 9.11, 0.22], [7.74, 5.68, 6.35], [5.38, 9.95, 5.84], [4.16, 9.92, 2.67], [3.36, 1.49, 6.63], [0.58, 2.77, 2.55], [0.56, 8.95, 7.94], [6.09, 5.31, 3.68], [6.9, 5.52, 8.79], [5.9, 9.44, 0.96], [2.47, 5.82, 4.62], [9.02, 6.68, 4.33], [3.16, 3.47, 8.53], [9.62, 9.09, 5.42], [8.26, 3.41, 2.53], [7.08, 8.53, 4.89], [1.98, 8.02, 5.95], [8.78, 8.84, 2.92], [1.7, 2.77, 0.29], [6.24, 3.37, 10.11], [8.71, 3.15, 7.48], [4.55, 5.68, 9.44], [10.16, 6.35, 6.67], [2.46, 4.33, 2.67]], "Si": [[2.08, 1.49, 5.63], [2.82, 2.21, 9.7], [0.35, 5.66, 7.97], [1.85, 7.98, 7.55], [8.67, 0.01, 2.83], [0.26, 1.15, 2.46], [9.68, 0.3, 5.54], [5.62, 8.23, 5.83], [2.72, 4.21, 4.35], [5.84, 5.74, 2.12], [1.28, 3.98, 1.36], [3.55, 9.85, 9.22], [8.92, 1.23, 10.35], [2.58, 9.96, 3.17], [2.83, 7.42, 4.72], [8.68, 8.23, 4.41], [9.51, 3.79, 8.82], [5.13, 2.91, 0.97], [6.37, 5.97, 7.22], [5.67, 4.27, 4.97], [5.87, 5.01, 10.1], [9.14, 5.65, 5.6]]}}, "density": {"method": "The volume that VASP's r²SCAN+rVV10 gave after the learned potential's quench.", "known_error": "It was 4% from the measured density (root mean square) in 45 oxide glasses and dense films.", "g_per_cm3": 2.9}, "thermal_conductivity": {"method": "Calculated by the harmonic theory of Allen and Feldman, in r²SCAN+rVV10 without spin, by our plane-wave PAW DFT code. That relaxed the cell's atoms again at its volume, to 0.003 eV/Å, and found its force constants by perturbation theory, at 500 eV and Γ. They were interpolated to 4×4×4 wavevectors, with the long-ranged forces of the Born charges. A mode's diffusivity sums its couplings to the others by the heat flux, and we gave that sum's delta function a Gaussian's standard deviation of 1.7 meV, which is four spacings of the lower half of the modes. The modes have Bose–Einstein statistics, and the structure is frozen at every temperature. Anharmonicity, the long free paths of sound waves, any electrons' heat and a film's interfaces are left out.", "known_error": "It usually reads low, and it failed its check on films. For about 55 bulk oxide glasses at room temperature, it gave a median 0.8 of the measured value, and 0.65 to 1.1 for eight in ten. About a quarter of those were measured as diffusivities, which we multiplied by our own heat capacities. For 19 oxide and nitride films the median was 0.8 too, but that range was 0.5 to 1.6, and it predicted the changes between one laboratory's films no better than assuming none. In–Zn and In–Ga–Zn oxides read 0.45 to 0.75, and no oxide of Hf or Zr could be checked. Other temperatures are nearly unchecked, and the cold values can be much lower still, as Si₃N₄'s was at 100 K.", "cautions": ["Some of these results are doubtful; see the notes after them."], "at_300_k_w_per_m_k": 1.24, "along_x_y_and_z_at_300_k_w_per_m_k": [1.23, 1.28, 1.2], "by_temperature_w_per_m_k": {"100 K": 0.495, "150 K": 0.767, "200 K": 0.972, "250 K": 1.12, "300 K": 1.24, "400 K": 1.39, "500 K": 1.48, "600 K": 1.53}, "notes_on_the_results": {"cautions": ["In this cell, halving or doubling the Gaussian changes the value at 100 K by 12%."]}}, "dielectric_response": {"method": "Perturbation theory in r²SCAN+rVV10 by our DFT code, on a shifted 2×2×2 mesh, with the ions' part from the harmonic modes at Γ. One soft mode can dominate that part in a cell.", "known_error": "These weren't themselves checked against measurements. In 356 oxide cells both constants were a median 2% above those of a method in VASP, whose static constant erred by about 25% against measured oxides. That one was 1.6 to 1.8 times too high for five of nine films with much La or Zr, and only 0.4 to 0.6 of the four highest measured constants, those of Nb₂O₅, SrTa₂O₆, LaLuO₃ and a bismuth borate.", "electronic_dielectric_constant": 3.32, "static_dielectric_constant": 7.93, "mean_born_charges_e": {"Al": 2.66, "N": -2.24, "O": -1.95, "Si": 3.22}}, "run_times": ["r²SCAN+rVV10 relaxation, perturbation theory with a field and Allen–Feldman sums in our DFT code (99 atoms): 338 s on 16 vCPUs (AMD EPYC)."]}